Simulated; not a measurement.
{"series": "a molecule that passivates one dangling bond and frees an H atom (at H183, a dangling bond on Si, backed by three C) in a stack of SiO₂ on the polar faces of 4H-SiC, by the molecule", "what_changes": "the molecule", "about": "These values are gathered from the members' own records, and the series may have further members that aren't given here. A pair of members is compared in the methods that have both. The methods disagree on it if two put it in opposite orders, each by more than any stated margin, and it's otherwise too close to tell if one is within that margin. Signs are counted likewise. A percentage is null where the mean size is within the margin. Agreement between methods doesn't show that they're right.", "quantities": [{"quantity": "the barrier from the start, in eV", "methods_and_checks": ["Plane-wave PAW DFT, with waves that fade out about a cutoff of 510 eV and end at 561, the one k-point (¼, ¼, ¼) and 0.01 eV of Gaussian smearing. A learned potential proposed each route, and r²SCAN and HSE06 each relaxed its ends and its elastic band, unless a member's note says otherwise. The other hybrids are single points on HSE06's path, and the other functionals on r²SCAN's. Each member has its own lowest route, so the partner atoms can differ, as well as what the series changes. A route has a start and an end. Each is this route's own local minimum, with the reactants or the products side by side, and their lowest form can lie well under it. A site alone was relaxed once from the clean stack's structure, with no search for lower forms. Against 10 measured activation energies of H₂'s reaction with dangling bonds and of the H's loss, with zero-point terms, HSE06 was 0.35 eV off on average (16% of their size). That missed our marks, but beat predicting no change between like cases. The others' mean misses were: HISS 0.36 eV (17%), r²SCAN 0.39 eV (18%). At the Si and Ge of a channel, its barriers counted from H₂ in the gas were on average 0.33 eV too low (21%), and its energies to free an H atom 0.48 eV too high (18%). Some of the measured barriers count from H₂ dissolved in the oxide, which could move that first error by 0.1 eV (6%) either way. Those are all in Si, SiGe, SiC or SiO₂, and no other material's, passivant's or step's energy was checked."], "members": [{"member": "HCl", "note": "In HSE06 and r²SCAN the H that is given off ends bonded to Si178, and not as a free atom. In HSE06 the program warned that an end may lie above its minimum, which would make the barrier from it too low. In r²SCAN another route's start, with the reactants placed otherwise, lies 0.17 eV under this one's, so the barrier from there is that much higher.", "HSE06": 1.47, "HISS": 1.55, "LC-ωPBE": 1.64, "r²SCAN": 1.36, "r²SCAN+rVV10": 1.34, "RPBE": 1.45}, {"member": "HF", "note": "In HSE06 and r²SCAN the H that is given off ends bonded to Si178, and not as a free atom. In HSE06 the path passes a well of at least 0.22 eV, so it is more than one step, and only one of its tops was climbed. In r²SCAN the path passes a well of at least 0.45 eV, so it is more than one step, and only one of its tops was climbed.", "HSE06": 1.3, "HISS": 1.38, "LC-ωPBE": 1.4, "r²SCAN": 1.16, "r²SCAN+rVV10": 1.13, "RPBE": 1.39}, {"member": "H₂", "note": "In HSE06 and r²SCAN the H that is given off ends bonded to Si178, and not as a free atom.", "HSE06": 0.92, "HISS": 1.04, "LC-ωPBE": 1.07, "r²SCAN": 0.87, "r²SCAN+rVV10": 0.87, "RPBE": 0.88}, {"member": "H₂O", "note": "In HSE06 and r²SCAN the H that is given off ends bonded to C181, and not as a free atom.", "HSE06": 1.23, "HISS": 1.27, "LC-ωPBE": 1.33, "r²SCAN": 1.2, "r²SCAN+rVV10": 1.17, "RPBE": 1.4}, {"member": "H₂S", "note": "In HSE06 the path passes a well of at least 0.23 eV, so it is more than one step, and only one of its tops was climbed. In r²SCAN the end lies under 0.03 eV below the top, and so is hardly a minimum. In r²SCAN the path passes a well of at least 0.21 eV, so it is more than one step, and only one of its tops was climbed.", "HSE06": 1.67, "HISS": 1.7, "LC-ωPBE": 1.71, "r²SCAN": 1.6, "r²SCAN+rVV10": 1.58, "RPBE": 1.72}, {"member": "NH₃", "note": "In HSE06 and r²SCAN the program warned that an end may lie above its minimum, which would make the barrier from it too low. In HSE06 the path from the end has to climb at least 0.97 eV out of a well past the top, which is more than its barrier. So no rate is given that way. In HSE06 the path passes a well of at least 0.97 eV, so it is more than one step, and only one of its tops was climbed. In HSE06 the path dips at least 0.76 eV under its start on that side of the top, so the barrier from that dip is higher. In r²SCAN the path from the end has to climb at least 0.88 eV out of a well past the top, which is more than its barrier. So no rate is given that way. In r²SCAN the path passes a well of at least 0.88 eV, so it is more than one step, and only one of its tops was climbed. In r²SCAN the path dips at least 0.65 eV under its start on that side of the top, so the barrier from that dip is higher.", "HSE06": 2.17, "HISS": 2.34, "LC-ωPBE": 2.27, "r²SCAN": 2.21, "r²SCAN+rVV10": 2.19, "RPBE": 2.2}], "agreement": {"margin": 0.05, "all methods": {"on_each_member's_sign": {"agree": 6, "disagree": 0}, "on_each_pair's_order": {"agree": 13, "disagree": 0, "too_close_to_tell": 2}}, "HISS against HSE06": {"on_each_member's_sign": {"agree": 6, "disagree": 0}, "on_each_pair's_order": {"agree": 15, "disagree": 0}, "mean_difference": 0.0867, "mean_absolute_difference_as_percent_of_the_mean_size": 5.9, "mean_absolute_difference_in_changes_between_members_as_percent_of_their_mean_size": 12.1}, "LC-ωPBE against HSE06": {"on_each_member's_sign": {"agree": 6, "disagree": 0}, "on_each_pair's_order": {"agree": 15, "disagree": 0}, "mean_difference": 0.11, "mean_absolute_difference_as_percent_of_the_mean_size": 7.5, "mean_absolute_difference_in_changes_between_members_as_percent_of_their_mean_size": 10.3}, "r²SCAN against HSE06": {"on_each_member's_sign": {"agree": 6, "disagree": 0}, "on_each_pair's_order": {"agree": 14, "disagree": 0, "too_close_to_tell": 1}, "mean_difference": -0.06, "mean_absolute_difference_as_percent_of_the_mean_size": 5.0, "mean_absolute_difference_in_changes_between_members_as_percent_of_their_mean_size": 15.0}, "r²SCAN+rVV10 against HSE06": {"on_each_member's_sign": {"agree": 6, "disagree": 0}, "on_each_pair's_order": {"agree": 14, "disagree": 0, "too_close_to_tell": 1}, "mean_difference": -0.08, "mean_absolute_difference_as_percent_of_the_mean_size": 5.9, "mean_absolute_difference_in_changes_between_members_as_percent_of_their_mean_size": 15.8}, "RPBE against HSE06": {"on_each_member's_sign": {"agree": 6, "disagree": 0}, "on_each_pair's_order": {"agree": 13, "disagree": 0, "too_close_to_tell": 2}, "mean_difference": 0.0467, "mean_absolute_difference_as_percent_of_the_mean_size": 4.6, "mean_absolute_difference_in_changes_between_members_as_percent_of_their_mean_size": 18.1}}}, {"quantity": "the reverse barrier, in eV", "methods_and_checks": ["Plane-wave PAW DFT, with waves that fade out about a cutoff of 510 eV and end at 561, the one k-point (¼, ¼, ¼) and 0.01 eV of Gaussian smearing. A learned potential proposed each route, and r²SCAN and HSE06 each relaxed its ends and its elastic band, unless a member's note says otherwise. The other hybrids are single points on HSE06's path, and the other functionals on r²SCAN's. Each member has its own lowest route, so the partner atoms can differ, as well as what the series changes. A route has a start and an end. Each is this route's own local minimum, with the reactants or the products side by side, and their lowest form can lie well under it. A site alone was relaxed once from the clean stack's structure, with no search for lower forms. Against 10 measured activation energies of H₂'s reaction with dangling bonds and of the H's loss, with zero-point terms, HSE06 was 0.35 eV off on average (16% of their size). That missed our marks, but beat predicting no change between like cases. The others' mean misses were: HISS 0.36 eV (17%), r²SCAN 0.39 eV (18%). At the Si and Ge of a channel, its barriers counted from H₂ in the gas were on average 0.33 eV too low (21%), and its energies to free an H atom 0.48 eV too high (18%). Some of the measured barriers count from H₂ dissolved in the oxide, which could move that first error by 0.1 eV (6%) either way. Those are all in Si, SiGe, SiC or SiO₂, and no other material's, passivant's or step's energy was checked."], "members": [{"member": "HCl", "note": "In HSE06 and r²SCAN the H that is given off ends bonded to Si178, and not as a free atom. In HSE06 the program warned that an end may lie above its minimum, which would make the barrier from it too low. In r²SCAN another route's start, with the reactants placed otherwise, lies 0.17 eV under this one's, so the barrier from there is that much higher.", "HSE06": 2.42, "HISS": 2.75, "LC-ωPBE": 2.87, "r²SCAN": 2.43, "r²SCAN+rVV10": 2.41, "RPBE": 2.07}, {"member": "HF", "note": "In HSE06 and r²SCAN the H that is given off ends bonded to Si178, and not as a free atom. In HSE06 the path passes a well of at least 0.22 eV, so it is more than one step, and only one of its tops was climbed. In r²SCAN the path passes a well of at least 0.45 eV, so it is more than one step, and only one of its tops was climbed.", "HSE06": 2.89, "HISS": 3.29, "LC-ωPBE": 3.32, "r²SCAN": 2.94, "r²SCAN+rVV10": 2.91, "RPBE": 2.56}, {"member": "H₂", "note": "In HSE06 and r²SCAN the H that is given off ends bonded to Si178, and not as a free atom.", "HSE06": 2.06, "HISS": 2.45, "LC-ωPBE": 2.48, "r²SCAN": 2.08, "r²SCAN+rVV10": 2.06, "RPBE": 1.67}, {"member": "H₂O", "note": "In HSE06 and r²SCAN the H that is given off ends bonded to C181, and not as a free atom.", "HSE06": 2.65, "HISS": 2.92, "LC-ωPBE": 2.97, "r²SCAN": 2.68, "r²SCAN+rVV10": 2.65, "RPBE": 2.4}, {"member": "H₂S", "note": "In HSE06 the path passes a well of at least 0.23 eV, so it is more than one step, and only one of its tops was climbed. In r²SCAN the end lies under 0.03 eV below the top, and so is hardly a minimum. In r²SCAN the path passes a well of at least 0.21 eV, so it is more than one step, and only one of its tops was climbed.", "HSE06": 0.07, "HISS": 0.11, "LC-ωPBE": 0.15, "r²SCAN": 0.02, "r²SCAN+rVV10": 0.03, "RPBE": 0.05}, {"member": "NH₃", "note": "In HSE06 and r²SCAN the program warned that an end may lie above its minimum, which would make the barrier from it too low. In HSE06 the path from the end has to climb at least 0.97 eV out of a well past the top, which is more than its barrier. So no rate is given that way. In HSE06 the path passes a well of at least 0.97 eV, so it is more than one step, and only one of its tops was climbed. In HSE06 the path dips at least 0.76 eV under its start on that side of the top, so the barrier from that dip is higher. In r²SCAN the path from the end has to climb at least 0.88 eV out of a well past the top, which is more than its barrier. So no rate is given that way. In r²SCAN the path passes a well of at least 0.88 eV, so it is more than one step, and only one of its tops was climbed. In r²SCAN the path dips at least 0.65 eV under its start on that side of the top, so the barrier from that dip is higher.", "HSE06": 0.36, "HISS": 0.46, "LC-ωPBE": 0.49, "r²SCAN": 0.4, "r²SCAN+rVV10": 0.39, "RPBE": 0.28}], "agreement": {"margin": 0.05, "all methods": {"on_each_member's_sign": {"agree": 5, "disagree": 0, "too_close_to_tell": 1}, "on_each_pair's_order": {"agree": 15, "disagree": 0}}, "HISS against HSE06": {"on_each_member's_sign": {"agree": 6, "disagree": 0}, "on_each_pair's_order": {"agree": 15, "disagree": 0}, "mean_difference": 0.255, "mean_absolute_difference_as_percent_of_the_mean_size": 14.6, "mean_absolute_difference_in_changes_between_members_as_percent_of_their_mean_size": 12.8}, "LC-ωPBE against HSE06": {"on_each_member's_sign": {"agree": 6, "disagree": 0}, "on_each_pair's_order": {"agree": 15, "disagree": 0}, "mean_difference": 0.305, "mean_absolute_difference_as_percent_of_the_mean_size": 17.5, "mean_absolute_difference_in_changes_between_members_as_percent_of_their_mean_size": 13.4}, "r²SCAN against HSE06": {"on_each_member's_sign": {"agree": 5, "disagree": 0, "too_close_to_tell": 1}, "on_each_pair's_order": {"agree": 15, "disagree": 0}, "mean_difference": 0.0167, "mean_absolute_difference_as_percent_of_the_mean_size": 1.9, "mean_absolute_difference_in_changes_between_members_as_percent_of_their_mean_size": 2.8}, "r²SCAN+rVV10 against HSE06": {"on_each_member's_sign": {"agree": 5, "disagree": 0, "too_close_to_tell": 1}, "on_each_pair's_order": {"agree": 15, "disagree": 0}, "mean_difference": 0.0, "mean_absolute_difference_as_percent_of_the_mean_size": 1.0, "mean_absolute_difference_in_changes_between_members_as_percent_of_their_mean_size": 2.1}, "RPBE against HSE06": {"on_each_member's_sign": {"agree": 5, "disagree": 0, "too_close_to_tell": 1}, "on_each_pair's_order": {"agree": 15, "disagree": 0}, "mean_difference": -0.237, "mean_absolute_difference_as_percent_of_the_mean_size": 13.6, "mean_absolute_difference_in_changes_between_members_as_percent_of_their_mean_size": 12.8}}}, {"quantity": "the reaction energy, in eV", "methods_and_checks": ["Plane-wave PAW DFT, with waves that fade out about a cutoff of 510 eV and end at 561, the one k-point (¼, ¼, ¼) and 0.01 eV of Gaussian smearing. A learned potential proposed each route, and r²SCAN and HSE06 each relaxed its ends and its elastic band, unless a member's note says otherwise. The other hybrids are single points on HSE06's path, and the other functionals on r²SCAN's. Each member has its own lowest route, so the partner atoms can differ, as well as what the series changes. A route has a start and an end. Each is this route's own local minimum, with the reactants or the products side by side, and their lowest form can lie well under it. A site alone was relaxed once from the clean stack's structure, with no search for lower forms. Against 10 measured activation energies of H₂'s reaction with dangling bonds and of the H's loss, with zero-point terms, HSE06 was 0.35 eV off on average (16% of their size). That missed our marks, but beat predicting no change between like cases. The others' mean misses were: HISS 0.36 eV (17%), r²SCAN 0.39 eV (18%). At the Si and Ge of a channel, its barriers counted from H₂ in the gas were on average 0.33 eV too low (21%), and its energies to free an H atom 0.48 eV too high (18%). Some of the measured barriers count from H₂ dissolved in the oxide, which could move that first error by 0.1 eV (6%) either way. Those are all in Si, SiGe, SiC or SiO₂, and no other material's, passivant's or step's energy was checked."], "members": [{"member": "HCl", "note": "In HSE06 and r²SCAN the H that is given off ends bonded to Si178, and not as a free atom. In HSE06 the program warned that an end may lie above its minimum, which would make the barrier from it too low. In r²SCAN another route's start, with the reactants placed otherwise, lies 0.17 eV under this one's, so the barrier from there is that much higher.", "HSE06": -0.95, "HISS": -1.2, "LC-ωPBE": -1.23, "r²SCAN": -1.07, "r²SCAN+rVV10": -1.06, "RPBE": -0.62}, {"member": "HF", "note": "In HSE06 and r²SCAN the H that is given off ends bonded to Si178, and not as a free atom. In HSE06 the path passes a well of at least 0.22 eV, so it is more than one step, and only one of its tops was climbed. In r²SCAN the path passes a well of at least 0.45 eV, so it is more than one step, and only one of its tops was climbed.", "HSE06": -1.59, "HISS": -1.9, "LC-ωPBE": -1.91, "r²SCAN": -1.79, "r²SCAN+rVV10": -1.77, "RPBE": -1.17}, {"member": "H₂", "note": "In HSE06 and r²SCAN the H that is given off ends bonded to Si178, and not as a free atom.", "HSE06": -1.15, "HISS": -1.41, "LC-ωPBE": -1.42, "r²SCAN": -1.21, "r²SCAN+rVV10": -1.19, "RPBE": -0.79}, {"member": "H₂O", "note": "In HSE06 and r²SCAN the H that is given off ends bonded to C181, and not as a free atom.", "HSE06": -1.42, "HISS": -1.65, "LC-ωPBE": -1.64, "r²SCAN": -1.48, "r²SCAN+rVV10": -1.47, "RPBE": -1.0}, {"member": "H₂S", "note": "In HSE06 the path passes a well of at least 0.23 eV, so it is more than one step, and only one of its tops was climbed. In r²SCAN the end lies under 0.03 eV below the top, and so is hardly a minimum. In r²SCAN the path passes a well of at least 0.21 eV, so it is more than one step, and only one of its tops was climbed.", "HSE06": 1.59, "HISS": 1.59, "LC-ωPBE": 1.56, "r²SCAN": 1.58, "r²SCAN+rVV10": 1.55, "RPBE": 1.67}, {"member": "NH₃", "note": "In HSE06 and r²SCAN the program warned that an end may lie above its minimum, which would make the barrier from it too low. In HSE06 the path from the end has to climb at least 0.97 eV out of a well past the top, which is more than its barrier. So no rate is given that way. In HSE06 the path passes a well of at least 0.97 eV, so it is more than one step, and only one of its tops was climbed. In HSE06 the path dips at least 0.76 eV under its start on that side of the top, so the barrier from that dip is higher. In r²SCAN the path from the end has to climb at least 0.88 eV out of a well past the top, which is more than its barrier. So no rate is given that way. In r²SCAN the path passes a well of at least 0.88 eV, so it is more than one step, and only one of its tops was climbed. In r²SCAN the path dips at least 0.65 eV under its start on that side of the top, so the barrier from that dip is higher.", "HSE06": 1.81, "HISS": 1.88, "LC-ωPBE": 1.78, "r²SCAN": 1.81, "r²SCAN+rVV10": 1.8, "RPBE": 1.93}], "agreement": {"margin": 0.05, "all methods": {"on_each_member's_sign": {"agree": 6, "disagree": 0}, "on_each_pair's_order": {"agree": 15, "disagree": 0}}, "HISS against HSE06": {"on_each_member's_sign": {"agree": 6, "disagree": 0}, "on_each_pair's_order": {"agree": 15, "disagree": 0}, "mean_difference": -0.163, "mean_absolute_difference_as_percent_of_the_mean_size": 13.2, "mean_absolute_difference_in_changes_between_members_as_percent_of_their_mean_size": 10.3}, "LC-ωPBE against HSE06": {"on_each_member's_sign": {"agree": 6, "disagree": 0}, "on_each_pair's_order": {"agree": 15, "disagree": 0}, "mean_difference": -0.192, "mean_absolute_difference_as_percent_of_the_mean_size": 13.5, "mean_absolute_difference_in_changes_between_members_as_percent_of_their_mean_size": 8.6}, "r²SCAN against HSE06": {"on_each_member's_sign": {"agree": 6, "disagree": 0}, "on_each_pair's_order": {"agree": 15, "disagree": 0}, "mean_difference": -0.075, "mean_absolute_difference_as_percent_of_the_mean_size": 5.3, "mean_absolute_difference_in_changes_between_members_as_percent_of_their_mean_size": 5.1}, "r²SCAN+rVV10 against HSE06": {"on_each_member's_sign": {"agree": 6, "disagree": 0}, "on_each_pair's_order": {"agree": 15, "disagree": 0}, "mean_difference": -0.0717, "mean_absolute_difference_as_percent_of_the_mean_size": 5.1, "mean_absolute_difference_in_changes_between_members_as_percent_of_their_mean_size": 4.1}, "RPBE against HSE06": {"on_each_member's_sign": {"agree": 6, "disagree": 0}, "on_each_pair's_order": {"agree": 15, "disagree": 0}, "mean_difference": 0.288, "mean_absolute_difference_as_percent_of_the_mean_size": 20.3, "mean_absolute_difference_in_changes_between_members_as_percent_of_their_mean_size": 10.0}}}, {"quantity": "the top's height over the separated reactants, with the site neutral, any molecule in the gas and any carrier at the band edge of 4H-SiC, in eV", "methods_and_checks": ["Plane-wave PAW DFT, with waves that fade out about a cutoff of 510 eV and end at 561, the one k-point (¼, ¼, ¼) and 0.01 eV of Gaussian smearing. A learned potential proposed each route, and r²SCAN and HSE06 each relaxed its ends and its elastic band, unless a member's note says otherwise. The other hybrids are single points on HSE06's path, and the other functionals on r²SCAN's. Each member has its own lowest route, so the partner atoms can differ, as well as what the series changes. A route has a start and an end. Each is this route's own local minimum, with the reactants or the products side by side, and their lowest form can lie well under it. A site alone was relaxed once from the clean stack's structure, with no search for lower forms. Against 10 measured activation energies of H₂'s reaction with dangling bonds and of the H's loss, with zero-point terms, HSE06 was 0.35 eV off on average (16% of their size). That missed our marks, but beat predicting no change between like cases. The others' mean misses were: HISS 0.36 eV (17%), r²SCAN 0.39 eV (18%). At the Si and Ge of a channel, its barriers counted from H₂ in the gas were on average 0.33 eV too low (21%), and its energies to free an H atom 0.48 eV too high (18%). Some of the measured barriers count from H₂ dissolved in the oxide, which could move that first error by 0.1 eV (6%) either way. Those are all in Si, SiGe, SiC or SiO₂, and no other material's, passivant's or step's energy was checked."], "members": [{"member": "HCl", "note": "In HSE06 and r²SCAN the H that is given off ends bonded to Si178, and not as a free atom. In HSE06 the program warned that an end may lie above its minimum, which would make the barrier from it too low. In r²SCAN another route's start, with the reactants placed otherwise, lies 0.17 eV under this one's, so the barrier from there is that much higher.", "HSE06": 2.27, "HISS": 2.26, "LC-ωPBE": 2.41, "r²SCAN": 1.96, "r²SCAN+rVV10": 1.62, "RPBE": 2.89}, {"member": "HF", "note": "In HSE06 and r²SCAN the H that is given off ends bonded to Si178, and not as a free atom. In HSE06 the path passes a well of at least 0.22 eV, so it is more than one step, and only one of its tops was climbed. In r²SCAN the path passes a well of at least 0.45 eV, so it is more than one step, and only one of its tops was climbed.", "HSE06": 1.06, "HISS": 1.09, "LC-ωPBE": 1.17, "r²SCAN": 0.73, "r²SCAN+rVV10": 0.54, "RPBE": 1.46}, {"member": "H₂", "note": "In HSE06 and r²SCAN the H that is given off ends bonded to Si178, and not as a free atom.", "HSE06": 1.03, "HISS": 1.12, "LC-ωPBE": 1.18, "r²SCAN": 0.93, "r²SCAN+rVV10": 0.82, "RPBE": 1.22}, {"member": "H₂O", "note": "In HSE06 and r²SCAN the H that is given off ends bonded to C181, and not as a free atom.", "HSE06": 1.0, "HISS": 0.96, "LC-ωPBE": 1.06, "r²SCAN": 0.74, "r²SCAN+rVV10": 0.49, "RPBE": 1.58}, {"member": "H₂S", "note": "In HSE06 the path passes a well of at least 0.23 eV, so it is more than one step, and only one of its tops was climbed. In r²SCAN the end lies under 0.03 eV below the top, and so is hardly a minimum. In r²SCAN the path passes a well of at least 0.21 eV, so it is more than one step, and only one of its tops was climbed.", "HSE06": 2.51, "HISS": 2.47, "LC-ωPBE": 2.52, "r²SCAN": 2.22, "r²SCAN+rVV10": 1.82, "RPBE": 3.28}, {"member": "NH₃", "note": "In HSE06 and r²SCAN the program warned that an end may lie above its minimum, which would make the barrier from it too low. In HSE06 the path from the end has to climb at least 0.97 eV out of a well past the top, which is more than its barrier. So no rate is given that way. In HSE06 the path passes a well of at least 0.97 eV, so it is more than one step, and only one of its tops was climbed. In HSE06 the path dips at least 0.76 eV under its start on that side of the top, so the barrier from that dip is higher. In r²SCAN the path from the end has to climb at least 0.88 eV out of a well past the top, which is more than its barrier. So no rate is given that way. In r²SCAN the path passes a well of at least 0.88 eV, so it is more than one step, and only one of its tops was climbed. In r²SCAN the path dips at least 0.65 eV under its start on that side of the top, so the barrier from that dip is higher.", "HSE06": 2.58, "HISS": 2.64, "LC-ωPBE": 2.64, "r²SCAN": 2.34, "r²SCAN+rVV10": 2.05, "RPBE": 3.12}], "agreement": {"margin": 0.05, "all methods": {"on_each_member's_sign": {"agree": 6, "disagree": 0}, "on_each_pair's_order": {"agree": 11, "disagree": 4}}, "HISS against HSE06": {"on_each_member's_sign": {"agree": 6, "disagree": 0}, "on_each_pair's_order": {"agree": 13, "disagree": 0, "too_close_to_tell": 2}, "mean_difference": 0.015, "mean_absolute_difference_as_percent_of_the_mean_size": 2.6, "mean_absolute_difference_in_changes_between_members_as_percent_of_their_mean_size": 7.3}, "LC-ωPBE against HSE06": {"on_each_member's_sign": {"agree": 6, "disagree": 0}, "on_each_pair's_order": {"agree": 13, "disagree": 0, "too_close_to_tell": 2}, "mean_difference": 0.0883, "mean_absolute_difference_as_percent_of_the_mean_size": 5.1, "mean_absolute_difference_in_changes_between_members_as_percent_of_their_mean_size": 7.3}, "r²SCAN against HSE06": {"on_each_member's_sign": {"agree": 6, "disagree": 0}, "on_each_pair's_order": {"agree": 12, "disagree": 0, "too_close_to_tell": 3}, "mean_difference": -0.255, "mean_absolute_difference_as_percent_of_the_mean_size": 14.6, "mean_absolute_difference_in_changes_between_members_as_percent_of_their_mean_size": 10.3}, "r²SCAN+rVV10 against HSE06": {"on_each_member's_sign": {"agree": 6, "disagree": 0}, "on_each_pair's_order": {"agree": 12, "disagree": 0, "too_close_to_tell": 3}, "mean_difference": -0.518, "mean_absolute_difference_as_percent_of_the_mean_size": 29.8, "mean_absolute_difference_in_changes_between_members_as_percent_of_their_mean_size": 20.9}, "RPBE against HSE06": {"on_each_member's_sign": {"agree": 6, "disagree": 0}, "on_each_pair's_order": {"agree": 11, "disagree": 2, "too_close_to_tell": 2}, "mean_difference": 0.517, "mean_absolute_difference_as_percent_of_the_mean_size": 29.7, "mean_absolute_difference_in_changes_between_members_as_percent_of_their_mean_size": 26.6}}}, {"quantity": "the reaction energy between the separated reactants and products, in eV", "methods_and_checks": ["Plane-wave PAW DFT, with waves that fade out about a cutoff of 510 eV and end at 561, the one k-point (¼, ¼, ¼) and 0.01 eV of Gaussian smearing. A learned potential proposed each route, and r²SCAN and HSE06 each relaxed its ends and its elastic band, unless a member's note says otherwise. The other hybrids are single points on HSE06's path, and the other functionals on r²SCAN's. Each member has its own lowest route, so the partner atoms can differ, as well as what the series changes. A route has a start and an end. Each is this route's own local minimum, with the reactants or the products side by side, and their lowest form can lie well under it. A site alone was relaxed once from the clean stack's structure, with no search for lower forms. Against 10 measured activation energies of H₂'s reaction with dangling bonds and of the H's loss, with zero-point terms, HSE06 was 0.35 eV off on average (16% of their size). That missed our marks, but beat predicting no change between like cases. The others' mean misses were: HISS 0.36 eV (17%), r²SCAN 0.39 eV (18%). At the Si and Ge of a channel, its barriers counted from H₂ in the gas were on average 0.33 eV too low (21%), and its energies to free an H atom 0.48 eV too high (18%). Some of the measured barriers count from H₂ dissolved in the oxide, which could move that first error by 0.1 eV (6%) either way. Those are all in Si, SiGe, SiC or SiO₂, and no other material's, passivant's or step's energy was checked."], "members": [{"member": "HCl", "note": "In HSE06 and r²SCAN the H that is given off ends bonded to Si178, and not as a free atom. In HSE06 the program warned that an end may lie above its minimum, which would make the barrier from it too low. In r²SCAN another route's start, with the reactants placed otherwise, lies 0.17 eV under this one's, so the barrier from there is that much higher.", "HSE06": 1.7, "HISS": 1.56, "LC-ωPBE": 1.55, "r²SCAN": 1.59, "r²SCAN+rVV10": 1.33, "RPBE": 2.36}, {"member": "HF", "note": "In HSE06 and r²SCAN the H that is given off ends bonded to Si178, and not as a free atom. In HSE06 the path passes a well of at least 0.22 eV, so it is more than one step, and only one of its tops was climbed. In r²SCAN the path passes a well of at least 0.45 eV, so it is more than one step, and only one of its tops was climbed.", "HSE06": 0.09, "HISS": -0.07, "LC-ωPBE": -0.06, "r²SCAN": -0.06, "r²SCAN+rVV10": -0.16, "RPBE": 0.53}, {"member": "H₂", "note": "In HSE06 and r²SCAN the H that is given off ends bonded to Si178, and not as a free atom.", "HSE06": 0.91, "HISS": 0.81, "LC-ωPBE": 0.81, "r²SCAN": 1.03, "r²SCAN+rVV10": 1.0, "RPBE": 1.21}], "agreement": {"margin": 0.05, "all methods": {"on_each_member's_sign": {"agree": 2, "disagree": 1}, "on_each_pair's_order": {"agree": 3, "disagree": 0}}, "HISS against HSE06": {"on_each_member's_sign": {"agree": 2, "disagree": 1}, "on_each_pair's_order": {"agree": 3, "disagree": 0}, "mean_difference": -0.133, "mean_absolute_difference_as_percent_of_the_mean_size": 14.8, "mean_absolute_difference_in_changes_between_members_as_percent_of_their_mean_size": 3.7}, "LC-ωPBE against HSE06": {"on_each_member's_sign": {"agree": 2, "disagree": 1}, "on_each_pair's_order": {"agree": 3, "disagree": 0}, "mean_difference": -0.133, "mean_absolute_difference_as_percent_of_the_mean_size": 14.8, "mean_absolute_difference_in_changes_between_members_as_percent_of_their_mean_size": 3.1}, "r²SCAN against HSE06": {"on_each_member's_sign": {"agree": 2, "disagree": 1}, "on_each_pair's_order": {"agree": 3, "disagree": 0}, "mean_difference": -0.0467, "mean_absolute_difference_as_percent_of_the_mean_size": 14.1, "mean_absolute_difference_in_changes_between_members_as_percent_of_their_mean_size": 16.8}, "r²SCAN+rVV10 against HSE06": {"on_each_member's_sign": {"agree": 2, "disagree": 1}, "on_each_pair's_order": {"agree": 3, "disagree": 0}, "mean_difference": -0.177, "mean_absolute_difference_as_percent_of_the_mean_size": 26.3, "mean_absolute_difference_in_changes_between_members_as_percent_of_their_mean_size": 28.6}, "RPBE against HSE06": {"on_each_member's_sign": {"agree": 3, "disagree": 0}, "on_each_pair's_order": {"agree": 3, "disagree": 0}, "mean_difference": 0.467, "mean_absolute_difference_as_percent_of_the_mean_size": 51.9, "mean_absolute_difference_in_changes_between_members_as_percent_of_their_mean_size": 22.4}}}]}